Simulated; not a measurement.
{"formula": "Ca6N3H2Br", "space_group": "P-3m1", "property": "orbital make-up of the electronic states", "method": {"name": "r²SCAN, with Löwdin's projections of the states", "program": "our DFT code", "known_error": "In our tests on 61 crystals, our DFT code and VASP agreed within 0.05 eV on a centre and 1 point on a share nine times in ten, but another choice of orbitals often changes a share by 10 to 60% of itself, and typically moves a centre by 0.1 eV, or by 0.3 for an early metal's d and 0.7 for a metal's p."}, "notes": ["Our DFT code projects the states on free atoms' orbitals, made orthogonal by Löwdin's method, and our own script averages over energy, so counts and shares are approximate.", "A shell's centre is the mean energy of the middle 80% of its filled states, over all its element's atoms, and its marks are the means around their 10% and 90% points. Its count includes its share of the bonds, so a formally empty shell has one too.", "What a shell has below the lowest energy that is counted, as in the 2s bands of N, O and F, is left out, so its count can be short.", "Energies are from the valence-band top, and states are counted down to −12 eV. A shell may have gaps between its marks, so its centre is a mean and needn't be a level. Weight in a distant band can pull a mark far out, and the centre too.", "The shares of the highest filled and the lowest empty state are means over any states that are degenerate with them. Those within 0.3 eV can differ, since a flatter band nearby can outweigh that state.", "The rest of the states lies in shells that aren't named, such as most elements' outer s, or in no orbital, as between the atoms. Most metals' empty p shells aren't projected on, so their neighbours' counts and shares take in part of that weight.", "The empty d shell of Ca is projected on for the shares, and not for the counts.", "The d shell of Ca is wide enough to take in part of the neighbours' states, so its weight in the filled states can be too high.", "These states are calculated without spin–orbit coupling, which would split Br 4p.", "The remaining notes are on the crystal's structure and ground state.", "The gap in r²SCAN is typically 20 to 30% too narrow, by our tests."], "structure": {"cell": {"a": 3.611, "c": 18.502}, "sites": [["Ca", "2c", 0, 0, 0.2459], ["Ca", "2d", "1/3", "2/3", 0.0664], ["Ca", "2d", "1/3", "2/3", 0.6212], ["N", "1a", 0, 0, 0], ["N", "2d", "1/3", "2/3", 0.3124], ["H", "2d", "1/3", "2/3", 0.8438], ["Br", "1b", 0, 0, 0.5]], "relaxed_in": "r²SCAN", "starting_structure": "a calculated one, made by putting other elements into a structure from the Materials Project or the Crystallography Open Database and relaxing it with the learned potential PET-OMat"}, "values": {"filled_shells": {"N 2p": {"electrons_per_atom": 4.9, "centre_eV": -0.4, "lower_mark_eV": -1.0, "upper_mark_eV": -0.1}, "H 1s": {"electrons_per_atom": 1.6, "centre_eV": -3.06, "lower_mark_eV": -3.8, "upper_mark_eV": -1.8}, "Br 4p": {"electrons_per_atom": 5.7, "centre_eV": -3.9, "lower_mark_eV": -4.9, "upper_mark_eV": -2.5}}, "shares_within_0.3_eV_of_the_valence_band_top_percent": {"N 2p": 76, "Ca 3d": 20, "H 1s": 1, "the rest": 3}, "shares_within_0.3_eV_of_the_conduction_band_bottom_percent": {"Ca 3d": 64, "N 2p": 3, "the rest": 32}, "shares_of_the_highest_filled_state_percent": {"N 2p": 77, "Ca 3d": 20, "Br 4p": 1, "the rest": 2}, "shares_of_the_lowest_empty_state_percent": {"Ca 3d": 62, "N 2p": 2, "the rest": 36}}, "ground_state": {"method": "r²SCAN", "program": "our DFT code", "energy_above_hull_meV_per_atom": 6, "magnetic_order": "none"}, "run_times": {"this_property": ["Our DFT code, r²SCAN single point with density of states, 2 runs (12 atoms, 192 k-points, 972-point k-mesh for the density of states): 6 to 11 s each on 16 vCPUs (AMD EPYC).", "Of these, the runs added for the analysis of the shells (methods run: r²SCAN) used 96 vCPU-seconds.", "Of these, the runs added for the analysis of the band edges (methods run: r²SCAN) used 2.9 vCPU-minutes.", "A calculation may also rest on runs that weren't added for it."]}}